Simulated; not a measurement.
{"formula": "Rb2Zn3ScF12", "space_group": "R-3m", "property": "Bader charges", "method": {"name": "r²SCAN, with Bader's analysis of the density", "program": "our DFT code", "known_error": "In our tests on over 100 crystals, our DFT code's and VASP's mean charges of an element differed by 0.01 e in the median, and by about 0.3 e at most, in perchlorates, where our DFT code's match a calculation with all the electrons."}, "notes": ["Sites are numbered by element in the order of the structure's list, and are given only where an element's atoms differ by 0.05 e or more.", "A Bader charge is not an oxidation state: in a salt it's usually smaller, and in an alloy it also counts how the atoms share the space.", "Our own script averages the atoms' charges, and gives any maximum of the density on a bond between two like atoms of a non-metal or metalloid to those atoms.", "Electrons between the atoms, as in an electride, count as an atom's unless the density has a maximum there."], "caution": "The crystal's structure or ground state is in some doubt; see the notes after the results.", "values": {"mean_charges_e": {"Rb": 0.94, "Zn": 1.63, "Sc": 2.25, "F": -0.75}, "charges_of_unlike_sites_e": {"F1": -0.71, "F2": -0.79}, "mean_basin_volumes_Å3": {"Rb": 30.5, "Zn": 7.8, "Sc": 8.1, "F": 15.4}}, "structure": {"cell": {"a": 7.232, "c": 18.575}, "sites": [["Rb", "6c", 0, 0, 0.3846], ["Zn", "9d", 0.5, 0, 0.5], ["Sc", "3a", 0, 0, 0], ["F", "18h", 0.1311, 0.8689, 0.1846], ["F", "18h", 0.135, 0.865, 0.9411]], "relaxed_in": "r²SCAN", "starting_structure": "a calculated one from the Alexandria database"}, "ground_state": {"method": "r²SCAN", "program": "our DFT code", "energy_above_hull_meV_per_atom": 10, "magnetic_order": "none"}, "notes_on_the_results": {"notes": ["The remaining notes are on the crystal's structure and ground state.", "The ground state's Fermi level lies about 0.4 eV below a gap of about 5.5 eV, with 1 hole between them for every 18 atoms.", "By the formula's charges, its anions' p bands have holes, which r²SCAN tends to spread too far. A real crystal would probably trap those, on single anions or between two, and so have a gap."]}, "run_times": {"this_property": ["Our DFT code, r²SCAN single point with Bader charges (18 atoms, 7×7×7 k-mesh, spin-polarised): 42 s on 16 vCPUs (Intel Xeon)."]}}